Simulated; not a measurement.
{"formula": "Ti6Cr7", "space_group": "R-3m", "property": "Bader charges", "method": {"name": "r²SCAN, with Bader's analysis of the density", "program": "our DFT code", "known_error": "In our tests on over 100 crystals, our DFT code's and VASP's mean charges of an element differed by 0.01 e in the median, and by about 0.3 e at most, in perchlorates, where our DFT code's match a calculation with all the electrons."}, "notes": ["Sites are numbered by element in the order of the structure's list, and are given only where an element's atoms differ by 0.05 e or more.", "A Bader charge is not an oxidation state: in a salt it's usually smaller, and in an alloy it also counts how the atoms share the space.", "Our own script averages the atoms' charges, and gives any maximum of the density on a bond between two like atoms of a non-metal or metalloid to those atoms.", "Electrons between the atoms, as in an electride, count as an atom's unless the density has a maximum there.", "The remaining notes are on the crystal's structure and ground state.", "r²SCAN puts the magnetic metals Cr, Fe and Co too low in energy beside many of their compounds, so one that has been made can seem unstable, most of all where that element is among its competing phases."], "caution": "The crystal's structure or ground state is in some doubt; see the notes after the results.", "values": {"mean_charges_e": {"Ti": 0.89, "Cr": -0.76}, "charges_of_unlike_sites_e": {"Ti1": 0.84, "Ti2": 1.26, "Ti3": 0.56, "Cr1": -0.6, "Cr2": -0.79}, "mean_basin_volumes_Å3": {"Ti": 12.0, "Cr": 15.4}}, "structure": {"cell": {"a": 4.803, "c": 27.016}, "sites": [["Ti", "6c", 0, 0, 0.1677], ["Ti", "6c", 0, 0, 0.351], ["Ti", "6c", 0, 0, 0.4558], ["Cr", "3a", 0, 0, 0], ["Cr", "18h", 0.165, 0.835, 0.7409]], "relaxed_in": "r²SCAN", "starting_structure": "a calculated one from the Open Quantum Materials Database"}, "ground_state": {"method": "r²SCAN", "program": "our DFT code", "energy_above_hull_meV_per_atom": 137, "magnetic_order": "ferromagnetic", "kind_of_order_is_decided_in_this_method": false}, "notes_on_the_results": {"notes": ["The remaining notes are on the crystal's structure and ground state.", "The magnetic order is undecided, since the lowest states are too close to rank with confidence. DFT often gives a metal weak moments that the real one lacks, so this one's may not be real."]}, "run_times": {"this_property": ["Our DFT code, r²SCAN single point with Bader charges (13 atoms, 578 k-points, spin-polarised): 68 s on 16 vCPUs (AMD EPYC)."]}}